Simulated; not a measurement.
{"step": "CO2* → CO* + O*", "covered_by": "CO*, 6 in the cell, or 6.6 a nm²", "face": "CoAl(110)", "about": "Part of a network of reactions for the thermal atomic layer deposition of CoAl on itself. The slab was cut from the crystal at rev-vdW-DF2's lattice (a = 2.839 Å), and is 6.2 Å thick, with its lowest 50% of atoms held and Al and Co outermost. It's the face that NiAl and RhAl have lowest in rev-vdW-DF2, and its surface energy is 5% above that of CoAl's own lowest, (210), at the middle of the film's range of chemical potentials. In rev-vdW-DF2's tests of this slab with Cl, CO and an adatom, a finer k-mesh than the energies' moved an energy of adsorption by up to 0.02 eV (0.8%), a wider cell (where the site was the same) by 0.006 eV (0.3%), and more held layers by 0.04 eV (1.9%), where the percentages are of those energies' mean size. The clean slab has no moment in rev-vdW-DF2, but r²SCAN+rVV10 has a magnetic state that is 41 meV an atom lower, which isn't used.", "method": "Plane-wave PAW DFT in our DFT code. rev-vdW-DF2 made the structures and vibrations, from starts that learned potentials proposed, and r²SCAN+rVV10, optB88-vdW and RPBE are single points on those structures. optB88-vdW is close kin to rev-vdW-DF2, so their agreement shows little. RPBE has no dispersion, so it binds large fragments too weakly, to the slab and to each other. A star marks what is adsorbed. Energies are electronic, with no zero-point energy unless they say so. PET-MAD ran with D3 dispersion. The slab is Al32Co32, with its lowest 32 atoms held, in a cell of 0.91 nm² by 22.5 Å, with a dipole correction. Its k-mesh is 2×2 shifted for structures and 3×3 shifted for energies, which are extrapolated from a Gaussian smearing of 0.2 eV. Each energy had a search for lower electronic states. rev-vdW-DF2's also tested for a magnet, and the other methods have spin only where it found one. In a bond or a structure the slab's atoms are marked (s) and the layer's (l), and z is from the slab's highest atom under the layer alone. Atoms count as bonded within 1.22 times the sum of their covalent radii plus 0.1 Å, and hollows of different stacking aren't told apart. Wavenumbers are with the slab held still, so by the reduced mass the stretch of a bond to one of its atoms is too low, by up to about half where that atom is much the lighter. The layer is held still too, so the stretch of a heavy atom's bond to one of its light atoms can be several times too low. The layer's copies are spectators, and whatever the equation names is added to them. Every structure has that same count, which stay whole on the slab but are arranged anew, and its energy is taken against the layer alone, as its own search arranged it, which needn't be the lowest way. What is added can squeeze the spectators into the rest of a small cell, which can cost more than on a wide face at this coverage. Only a metal atom that is added, bare or in a complex, may bond to spectators, and not if one of its ligands is their like. Any other bond to one counts as another species, and so as another step. Whether such a layer would form, or last at a process's temperature, isn't tested here. Each reactant and product is at its lowest found, in a cell of its own with the whole layer.", "the_layer_alone_in_rev-vdW-DF2": {"copies_by_their_bonds": {"C to 1 Co": 6}}, "search": "The learned potential PET-MAD began 18 scans and 40 guesses with the bonds half made, tried tops in 112 further arrangements of the spectators, and refined the lowest. DFT tried 2 of its lowest paths, and a lower one may exist. Moves between sites, of the spectators too, are taken to be faster than the step.", "known_errors": ["Against 15 barriers of small molecules on Ru, Rh, Ir and NiAl, derived from measurements (three are those of functionals that match molecular beams, one of them RPBE), the mean absolute error was 0.41 eV (46% of the mean size) in rev-vdW-DF2, 0.50 (55%) in r²SCAN+rVV10, 0.35 (39%) in optB88-vdW and 0.16 (18%) in RPBE. On average rev-vdW-DF2 put the 7 from the gas 0.56 eV (77%) too low, the 5 splittings on the surface 0.29 eV (31%) too low and the 3 recombinations 0.28 eV (22%) too high. In rev-vdW-DF2, 29 differences between them of over 0.2 eV (0.87 on average) were 58% off, and 86% had the right sign. So rev-vdW-DF2 missed our pass mark (0.2 eV and 25%, with differences under 50% off and 85% right in sign). RPBE met it. Trends between faces are barely tested. No measured case had a halogen, a precursor or a large ligand, or was on Mo or a silicide.", "That check is of clean faces. Among spectators only two values were checked, water's binding among O on Ru and CO's barrier to burning among O on Rh (with 0.44 of a layer, against the measured 0.5), and the mean absolute error was 0.18 eV (20% of the mean size) in rev-vdW-DF2, 0.33 (37%) in r²SCAN+rVV10, 0.18 (21%) in optB88-vdW and 0.27 (30%) in RPBE. These are too few for a pass.", "A lower arrangement may exist. A fragment that is no step's reactant has seldom had such a start.", "Of 161 random states and tops on covered faces, a search twice as long from another seed found one lower by over 0.1 eV for 29 (18%), by 1.12 eV at most, and only a higher one for 25. It found one for 1 of the 2 that had none.", "In 14 random cases with no spin in the narrower cells, VASP's r²SCAN+rVV10 gave the saddles' heights over their two ends within 0.008 eV of this program's on average (1.0% of their mean size), and 0.04 eV at worst."], "outcome": "The top is a saddle that was converged on DFT's forces, with a negative curvature along its mode. DFT relaxations from its two sides gave the structures before and after it. Those could stop at 0.05 eV/Å, so either may be a shelf and no true minimum.", "top_above_the_reactants_eV": {"covered": {"r²SCAN+rVV10": 0.22, "optB88-vdW": 0.29, "RPBE": 0.25}, "clean": {"rev-vdW-DF2": 0.24, "r²SCAN+rVV10": 0.23, "optB88-vdW": 0.22, "RPBE": 0.14}}, "top_above_the_free_molecule_eV": {"covered": {"r²SCAN+rVV10": -0.65, "optB88-vdW": -0.4, "RPBE": 0.73, "signs": "differ, but only by RPBE's"}, "clean": {"rev-vdW-DF2": -0.66, "r²SCAN+rVV10": -0.79, "optB88-vdW": -0.7, "RPBE": 0.16}}, "top_above_the_products_eV": {"covered": {"r²SCAN+rVV10": 1.8, "optB88-vdW": 1.72, "RPBE": 1.74}, "clean": {"rev-vdW-DF2": 1.64, "r²SCAN+rVV10": 1.83, "optB88-vdW": 1.69, "RPBE": 1.67}}, "reaction_energy_eV": {"covered": {"rev-vdW-DF2": -1.35, "r²SCAN+rVV10": -1.57, "optB88-vdW": -1.43, "RPBE": -1.49, "range": "0.22 eV, 15% of their mean size (0.22 eV without RPBE)", "signs": "agree"}, "clean": {"rev-vdW-DF2": -1.4, "r²SCAN+rVV10": -1.6, "optB88-vdW": -1.48, "RPBE": -1.52}}, "rise_of_the_top_from_the_clean_face_eV": {"r²SCAN+rVV10": 0.14, "optB88-vdW": 0.3, "RPBE": 0.57, "signs": "agree"}, "rates": {"about": "By transition-state theory, at kT/h over the highest in free energy of the top and the two sides, with no tunnelling, diffusion or count of equivalent paths. Where two fragments meet, a constant is per site, and is to be multiplied by both coverages. The adsorbate's atoms vibrate harmonically on a rigid slab, with imaginary modes and those under 50 cm⁻¹ raised to that, which understates the entropy of what is loosely bound. They leave out the layer's own vibrations and the entropy of its arrangements.", "°C": [200, 300, 400], "forward": {"rev-vdW-DF2_zero_point_change_to_the_top_eV": -0.03, "rev-vdW-DF2_prefactor_over_the_top_at_300_°C_per_s": "9.2e+12", "log10_rate_constant_per_s": {"rev-vdW-DF2": [9.9, 10.5, 10.9], "r²SCAN+rVV10": [10.8, 11.3, 11.6], "optB88-vdW": [10.1, 10.6, 11.0], "RPBE": [10.5, 11.0, 11.3], "range": [0.9, 0.8, 0.7], "range_without_RPBE": [0.9, 0.8, 0.7]}}, "backward": {"rev-vdW-DF2_zero_point_change_to_the_top_eV": -0.04, "rev-vdW-DF2_prefactor_over_the_top_at_300_°C_per_s": "7.0e+12", "log10_rate_constant_per_s": {"rev-vdW-DF2": [-4.4, -1.4, 0.8], "r²SCAN+rVV10": [-5.9, -2.6, -0.3], "optB88-vdW": [-5.1, -2.0, 0.3], "RPBE": [-5.4, -2.2, 0.1], "range": [1.5, 1.2, 1.1], "range_without_RPBE": [1.5, 1.2, 1.1]}}, "from_the_gas": {"about": "Of an ideal gas that is trapped at every collision, and then either leaves or takes this step, on 15 sites a nm². It assumes a free way to where the path begins, which may be a ready hole in the layer, so the real chance may be orders of magnitude lower.", "collisions_per_site_and_s_at_10_Pa": [12000.0, 11000.0, 10000.0], "log10_chance_per_collision_if_the_way_in_is_free": {"rev-vdW-DF2": [-0.1, -0.3, -0.5], "r²SCAN+rVV10": [0.0, 0.0, 0.0], "optB88-vdW": [0.0, -0.1, -0.3], "RPBE": [-10.8, -9.4, -8.4], "range": [10.8, 9.4, 8.4], "range_without_RPBE": [0.1, 0.3, 0.5]}}}, "in_rev-vdW-DF2": {"apart": {"CO2*": "O to 1 Al (×2); C to 2 Al and 2 Co", "CO*": "C to 1 Co", "O*": "O to 2 Al and 1 Co"}, "along_the_path": {"before": {"eV_against_the_top_on_the_structures_mesh": -0.06, "parting_C2–O3_Å": 1.44, "bonded": "C to 1 Al and 1 Co; O to 1 Al and 1 Co"}, "top": {"eV_against_the_top_on_the_structures_mesh": 0.0, "parting_C2–O3_Å": 1.68, "bonded": "C to 1 Co; O to 1 Al and 1 Co"}, "after": {"eV_against_the_top_on_the_structures_mesh": -1.62, "parting_C2–O3_Å": 2.98, "bonded": "C to 1 Co; O to 2 Al and 1 Co"}}, "at_the_top": {"bonds_to_the_slab_Å": {"C2–Co(s)": [1.88], "O3–Al(s)": [1.81], "O3–Co(s)": [1.98]}, "own_bonds_Å": {"O1–C2": 1.18, "C2–O3": 1.68}, "bader_charge_e": -1.28, "bader_charges_e": {"O1": -1.11, "C2": 0.98, "O3": -1.16}, "work_function_eV": {"the_layer_alone": 5.87, "with_it": 6.27}, "wavenumbers_cm-1": "349i 68 144 282 346 433 477 645 1814", "to_the_nearest_spectators_Å": ["O3–C(l) 3.17", "C2–C(l) 3.45", "O3–C(l) 3.45"]}}, "notes": ["In RPBE the reactant lies above the free molecule at this structure, so barriers and rates from that state mean little there."], "doubts": ["The barrier to getting through the layer from the gas has no estimate here, and may be what limits this step."], "notes_on_the_results": {"doubts": ["O* has a moment, but r²SCAN+rVV10 would make the whole slab a magnet. So that method ran without spin, and its energy includes rev-vdW-DF2's change with spin, of -0.01 eV."]}, "run_times": ["a search for a fragment's layers with the learned potential PET-MAD (92 atoms): 2,304 s on 16 vCPUs (AMD EPYC).", "anneals by molecular dynamics, and relaxations with a learned potential, and not DFT (76 atoms): 90 s on one shared H100.", "relaxations with a learned potential, and not DFT (76 atoms): 2 s on one shared H100.", "rev-vdW-DF2 relaxation of a slab in our DFT code, 5 runs (76 atoms): 61 to 153 s each on 16 vCPUs (AMD EPYC).", "rev-vdW-DF2 single point on a slab in our DFT code, with a search for lower electronic states, 3 runs (76 to 79 atoms): 33 to 526 s each on 16 vCPUs (AMD EPYC).", "a search for a fragment's poses with the learned potential PET-MAD (67 atoms): 653 s on 16 vCPUs (AMD EPYC).", "a search for a step's saddles with the learned potential PET-MAD, 2 runs (67 to 79 atoms): 760 to 1,459 s each on 16 vCPUs (AMD EPYC, Intel Xeon).", "a search for a fragment's poses among spectators with the learned potential PET-MAD (79 atoms): 316 s on 16 vCPUs (Intel Xeon).", "rev-vdW-DF2 search for a saddle and its ends in our DFT code, with the learned potential PET-MAD choosing the steps (79 atoms): 440 s on 16 vCPUs (Intel Xeon).", "r²SCAN+rVV10 single point on a slab in our DFT code, with a search for lower electronic states, 2 runs (76 to 79 atoms): 97 to 116 s each on 16 vCPUs (AMD EPYC).", "optB88-vdW single point on a slab in our DFT code, with a search for lower electronic states, 2 runs (76 to 79 atoms): 25 to 46 s each on 16 vCPUs (AMD EPYC).", "RPBE single point on a slab in our DFT code, with a search for lower electronic states, 2 runs (76 to 79 atoms): 17 to 28 s each on 16 vCPUs (AMD EPYC).", "rev-vdW-DF2 force constants of an adsorbate by finite differences in our DFT code (79 atoms): 226 s on 16 vCPUs (Intel Xeon)."]}